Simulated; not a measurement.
{"formula": "InMoO4", "space_group": "Cmmm", "property": "orbital make-up of the electronic states", "method": {"name": "r²SCAN+U (U = 2.7 eV on Mo), with Löwdin's projections of the states", "program": "our DFT code", "known_error": "In our tests on eleven compounds of Cr to Ni, VASP's U, which acts on other orbitals than our DFT code's, gave the d states 1 to 9 points more of the valence edge, in one made the lowest empty state another band's, and moved the d states' centre up by up to 0.4 eV and the anion's p down by up to 0.6 in the five where those were compared, while another choice of orbitals often changes a share by 10 to 60% of itself."}, "notes": ["Our DFT code projects the states on free atoms' orbitals, made orthogonal by Löwdin's method, and our own script averages over energy, so counts and shares are approximate.", "A shell's centre is the mean energy of the middle 80% of its filled states, over all its element's atoms, and its marks are the means around their 10% and 90% points. Its count includes its share of the bonds, so a formally empty shell has one too.", "What a shell has below the lowest energy that is counted, as in the 2s bands of N, O and F, is left out, so its count can be short.", "Energies are from the valence-band top, and states are counted down to −12 eV, or −17 for In 5s. A shell may have gaps between its marks, so its centre is a mean and needn't be a level. Weight in a distant band can pull a mark far out, and the centre too.", "The U lowers the filled states of the shell that it acts on and raises the empty ones, so these figures depend on its size.", "The shares of the highest filled and the lowest empty state are means over any states that are degenerate with them. Those within 0.3 eV can differ, since a flatter band nearby can outweigh that state.", "The rest of the states lies in shells that aren't named, such as most elements' outer s, or in no orbital, as between the atoms. Most metals' empty p shells aren't projected on, so their neighbours' counts and shares take in part of that weight.", "These states are calculated without spin–orbit coupling, which would split In 5p.", "The remaining notes are on the crystal's structure and ground state.", "The gap in r²SCAN+U may be too narrow, but a U on Mo or W can also open a gap in a crystal that is really a metal.", "r²SCAN+U can choose the wrong magnetic order, or give one to a crystal that really has none.", "A U can give moments to a compound with one d electron that really has none, as it does the metal SrVO₃, and VO₂, whose ions really pair."], "caution": "The crystal's structure or ground state is in some doubt; see the notes after the results.", "structure": {"cell": {"a": 6.645, "b": 6.782, "c": 3.209}, "sites": [["In", "2a", 0, 0, 0], ["Mo", "2c", 0.5, 0, 0.5], ["O", "4h", 0.2156, 0, 0.5], ["O", "4i", 0, 0.3165, 0]], "relaxed_in": "r²SCAN+U (U = 2.7 eV on Mo)", "starting_structure": "a calculated one from the Alexandria database"}, "values": {"filled_shells": {"In 5s": {"electrons_per_atom": 0.5, "centre_eV": -6.05, "lower_mark_eV": -7.3, "upper_mark_eV": -3.1}, "In 5p": {"electrons_per_atom": 0.6, "centre_eV": -4.59, "lower_mark_eV": -6.5, "upper_mark_eV": -2.4}, "Mo 4d": {"electrons_per_atom": 3.4, "centre_eV": -4.3, "lower_mark_eV": -6.5, "upper_mark_eV": -0.9}, "O 2p": {"electrons_per_atom": 4.9, "centre_eV": -3.38, "lower_mark_eV": -6.0, "upper_mark_eV": -1.6}}, "shares_within_0.3_eV_of_the_valence_band_top_percent": {"O 2p": 47, "Mo 4d": 46, "In 5s": 2, "In 5p": 1, "the rest": 5}, "shares_within_0.3_eV_of_the_conduction_band_bottom_percent": {"Mo 4d": 66, "O 2p": 26, "In 5p": 3, "In 5s": 2, "the rest": 3}, "shares_of_the_highest_filled_state_percent": {"O 2p": 50, "Mo 4d": 43, "In 5s": 2, "the rest": 5}, "shares_of_the_lowest_empty_state_percent": {"Mo 4d": 70, "O 2p": 19, "In 5s": 5, "In 5p": 3, "the rest": 4}, "other_spins_edge_below_the_valence_band_top_eV": 0.98, "other_spins_edge_above_the_conduction_band_bottom_eV": 0.55, "top_and_bottom_have_opposite_spins": false}, "ground_state": {"method": "r²SCAN+U", "program": "our DFT code", "energy_above_hull_meV_per_atom": 8, "magnetic_order": "ferromagnetic", "kind_of_order_is_decided_in_this_method": false}, "notes_on_the_results": {"notes": ["The remaining notes are on the crystal's structure and ground state.", "The magnetic order is undecided, since the lowest states are too close to rank with confidence.", "The gap depends on the order: in r²SCAN+U and on the same k-points, another state, with opposed spins and no net moment, has a gap that is 0.22 eV wider.", "The electrons with a U may settle in several states, and this is the lowest that a search found in this cell.", "A U works against bonds between atoms of Mo or W, and favours moments in their place: in our tests with r²SCAN, it removed the pairs of MoO₂'s measured structure, and took the real La₂Mo₂O₇ from 9 to 67 meV per atom above the hull. Here such atoms have moments and lie near enough to bond, so those moments, the structure and any gap may be false, and the crystal may seem more stable than it is."]}, "run_times": {"this_property": ["Our DFT code, r²SCAN+U single point with density of states (6 atoms, 288 k-points, 2,448-point k-mesh for the density of states, spin-polarised): 12 s on 16 vCPUs (AMD EPYC)."]}}